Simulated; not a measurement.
{"formula": "BaYTe2F", "space_group": "P4/mmm", "property": "lattice thermal conductivity", "of": {"temperature_K": 600}, "method": {"name": "the phonons' Boltzmann equation with three-phonon, four-phonon and isotope scattering, and wave-like tunnelling between branches, on forces from r²SCAN+rVV10", "program": "The DFT code, phono3py 4.13 and FourPhonon 1.3, with our own scripts for the force constants", "known_error": "In our tests near 300 K, some in PBEsol, crystals that were too anharmonic for this method or had imaginary modes came out at 0.3 to 4 times the measured value."}, "notes": ["The crystal is taken as perfectly ordered, and any mixing of its elements on one kind of site, as in a solid solution, would usually lower the conductivity, and greatly if their masses differ widely.", "Wavevectors q are in the reciprocal axes of the conventional cell.", "The values leave out spin–orbit coupling.", "The remaining notes are on the crystal's structure and ground state.", "Without spin–orbit coupling, a narrow gap in r²SCAN+rVV10 of a compound of Sb, Te, Hg or Tl can be too wide as well as too narrow."], "caution": "Some of these results are doubtful; see the notes after them.", "structure": {"cell": {"a": 6, "c": 4.368}, "sites": [["Ba", "1a", 0, 0, 0], ["Y", "1d", 0.5, 0.5, 0.5], ["Te", "2e", 0, 0.5, 0.5], ["F", "1c", 0.5, 0.5, 0]], "relaxed_in": "r²SCAN+rVV10", "starting_structure": "a calculated one from the Alexandria database"}, "values": {"conductivity_W_per_m_K": null}, "ground_state": {"method": "r²SCAN+rVV10", "program": "dft", "energy_above_hull_meV_per_atom": 82, "magnetic_order": "none"}, "notes_on_the_results": {"notes": ["The conductivity isn't settled, since at 600 K the calculated widths of its phonons are on average 9.8% of their frequencies, and we trust this perturbation theory only up to 8%. Without four-phonon scattering, whose calculated rates are unsure once they are so high, the mean width would be 4.9%. The fitted force constants give no imaginary phonon.", "The solution itself came to 1.42 W/(m K), as a mean over directions. That and the figures below may be far off, and count as no values. In our tests, crystals that were too anharmonic mostly came out at 0.4 to 0.9 times their measured conductivities, but CuI at 4 times. The force constants were fitted to the forces in 102 randomly displaced supercells, with Born charges found by perturbation theory with r²SCAN.", "By direction, the solution came to 1.08 W/(m K) in the plane of a and b, and 2.09 along c.", "The heat capacity is 1.30 MJ/(m³ K). In displacements as large as classical thermal motion's, the cubic forces are 28% of the harmonic ones. The strongest bonds set that figure, which says little of a loosely held atom. Over all the modes, most of which carry little heat, the phonons' widths are on average 9.8% of their frequencies, and would be 4.9% without four-phonon scattering. Four-phonon collisions make 29% of the scattering of those that carry the heat.", "Half of the heat is carried by phonons below 103 cm⁻¹, and nine tenths below 178, in a spectrum that reaches 487 and whose widest gap runs from 244 to 398. Half is carried by free paths of over 3.8 nm, in modes that hold 4.7% of the heat capacity. Half is carried by phonons that are faster than 3.6 km/s, and half by those that live longer than 0.93 ps. These medians follow whichever modes still carry the heat, so more scattering can raise them.", "By frequency, in steps of 25 cm⁻¹ from zero, the shares of the heat are 11, 10, 10, 15, 15, 17, 11, 5 and 3%, with 2% above 225. By branch, counted from the lowest at each wavevector, the first 6 carry 4, 11, 6, 3, 2 and 2%, and the other 9 together 72%.", "These are the 8 modes with the largest shares of the heat on this mesh of 2,873 wavevectors, each with its number of equivalent wavevectors, its frequency, speed and lifetime, and their joint share: branch 2 at q = (1/13, 0, 0), ×4, 9 cm⁻¹, 2.1 km/s, 160 ps, 3.6%; branch 10 at q = (5/13, 4/13, 3/17), ×16, 137 cm⁻¹, 7.2 km/s, 1.1 ps, 0.8%; branch 10 at q = (6/13, 4/13, 3/17), ×16, 137 cm⁻¹, 7.2 km/s, 1.1 ps, 0.8%; branch 10 at q = (6/13, 5/13, 3/17), ×16, 138 cm⁻¹, 7.2 km/s, 1.1 ps, 0.8%; branch 10 at q = (5/13, 1/13, 3/17), ×16, 135 cm⁻¹, 7.2 km/s, 1.1 ps, 0.7%; branch 10 at q = (5/13, 2/13, 3/17), ×16, 135 cm⁻¹, 7.2 km/s, 1.1 ps, 0.7%; branch 10 at q = (4/13, 2/13, 3/17), ×16, 134 cm⁻¹, 7.2 km/s, 1.0 ps, 0.7%; branch 10 at q = (6/13, 3/13, 3/17), ×16, 136 cm⁻¹, 7.2 km/s, 1.0 ps, 0.7%. The modes nearest Γ also stand for the longer waves that the mesh misses, so their shares, and those of the lowest frequencies, depend on the mesh. The four-phonon rates are sampled at random, so the lifetime and share of a mode that is scattered mostly that way can be far off.", "It would be 61% higher without four-phonon scattering, the same with one isotope of each element, and 1% lower by relaxation times, which treat every collision as resisting the flow. The rise without four-phonon scattering is more than those collisions' share suggests, partly since it rests on modes with little other scattering, which are sampled coarsely. Tunnelling between modes gives 12% of it, or 0.17 W/(m K), which is left out of the shares of the heat above. Our own correction for the longest sound waves, which phono3py's mesh samples poorly, gives 3% of the conductivity. In grains of 100 nm, whose walls scatter every phonon, it is 1.32 W/(m K), or 93% as much. That includes 0.17 W/(m K) of tunnelling, which was calculated again with the walls' scattering added to the modes' widths. Of the heat in those grains, tunnelling aside, half is carried below 104 cm⁻¹ and nine tenths below 184, and the lowest three branches carry 17%. With tunnelling, the conductivity within such a grain is 0.98 W/(m K) along a, 0.98 along b and 1.98 along c. Tunnelling isn't calculated again for the mean values without four-phonon scattering and with one isotope of each element, but is held at 0.17 W/(m K).", "By the fitted force constants, the lowest optical mode at Γ is 37 cm⁻¹, moving the atoms mostly along c, with 100% of its kinetic energy on Te; and the lowest mode of the waves that double the cell, at A, is 23 cm⁻¹, moving the atoms mostly perpendicular to c, with 100% of its kinetic energy on Te. Under 40 cm⁻¹ the fit can be off by tens of cm⁻¹, and can hide a weak instability. A mode can be low because its atoms are heavy, so these shares needn't show which atom is held most loosely.", "At 600 K its phonons are strongly damped. Heat then also shifts their frequencies, which is left out, and can change the value by a third or more.", "A separate calculation of its harmonic spectrum, by frozen waves, found no imaginary mode at its own wavevectors."]}, "run_times": {"this_property": ["Drawing of randomly displaced supercells: 1 s on 4 vCPUs (Intel Xeon).", "r²SCAN+rVV10 single point, 58 runs: from 6 s (30 atoms, 2×2×2 k-mesh) to 22 s (30 atoms, 18 k-points) on 16 vCPUs, summing to 9.3 min.", "r²SCAN+rVV10 single point, 48 runs: from 13 s (20 atoms, 2×2×2 k-mesh) to 25 s (25 atoms, 2×2×2 k-mesh) on 4 vCPUs (AMD EPYC), summing to 14 min.", "r²SCAN DFPT permittivity and Born charges with their ground state (5 atoms, 144 k-points, 704-point k-mesh for the density and further k-points of its own for the field's response): 78 s on 4 vCPUs (AMD EPYC).", "phono3py and FourPhonon, phonon Boltzmann transport with three-phonon scattering and randomly sampled four-phonon processes, after a fit of force constants to given forces (5 atoms, 2,873 three-phonon q-points): 3.5 min on 16 vCPUs (AMD EPYC).", "Together these used 4.4 vCPU-hours."]}}